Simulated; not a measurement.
{"subject": "InGaZnO₄ with Sn on 4% of the Ga sites (4.9×10²⁰ cm⁻³)", "series": ["Dopants on 4% of the Ga sites of InGaZnO₄ (4.9×10²⁰ cm⁻³)", "Sn on Ga in InGaZnO₄"], "host": {"name": "InGaZnO₄", "space_group": "R3m", "conventional_vectors_ang": {"a": [-1.655, 2.867, 0.0], "b": [3.311, 0.0, 0.0], "c": [0.0, 0.0, -25.765]}, "about": "Its lattice was relaxed beforehand in our DFT code, with r²SCAN. It's a crystal with its Ga and Zn in separate layers. Real IGZO has those mixed, and in transistors is mostly amorphous.", "conduction_edge_at": "Γ", "valence_edge_at": "0.33 of the way from Γ to Z"}, "cell": {"about": "One neutral dopant in a periodic cell with the undoped lattice, so the dopants form an ordered array, all of them substitutional, with no pairs, clusters or compensating defects. It doesn't show whether so much can be dissolved, or how much of it would be active in a real sample. In particular, one neutral dopant can't form a negative DX centre by taking another's electron.", "formula": "Zn25In25Ga24O100Sn", "nearest_dopants_apart_ang": 12.8, "vectors_ang": [[0.0, -9.557, -8.588], [8.277, -4.779, 8.588], [-8.277, -4.779, 8.588]]}, "structure": {"method": "r²SCAN in VASP 6.6.1 (our patched build), on a k-mesh of 3×3×3, through Γ, with our own optimiser. PBEsol first relaxed 6 starts with no symmetry in a cell of 63 atoms: the dopant on its site, with its neighbours moved out or in, with a bond broken in either of two ways, and shaken. r²SCAN then relaxed the lowest few there, each with the symmetry that it nearly had, and the best once more with no symmetry and a bond stretched. The lowest, and up to three others that might be lower at this concentration, were then relaxed in this cell. A form with less symmetry is taken only if it's lower by about 0.03 eV. In r²SCAN, a dopant whose valence differs from the replaced atom's began with a moment, and unless one is given lost it, or was lower without it. A hybrid's own relaxation, which wasn't run, might trap a carrier that this leaves free.", "site": "Ga site, beside 5 O", "point_group": "3m", "keeps_the_site's_symmetry": true, "dopant's_move_ang": 0.01, "bonds_ang": ["O 1.999", "O 1.999", "O 1.999", "O 2.018", "O 2.036"], "the_replaced_atom's_bonds_ang": ["O 1.911", "O 1.911", "O 1.911", "O 1.954", "O 1.971"], "atoms_near_the_dopant_ang": ["Sn 0.000 0.000 0.000", "O -1.731 0.999 -0.011", "O 1.731 0.999 -0.011", "O 0.000 -1.999 -0.011", "O 0.000 0.000 2.018", "O 0.000 0.000 -2.036", "Zn -1.714 0.989 -2.570", "Zn 1.714 0.989 -2.570", "Zn 0.000 -1.979 -2.570", "Ga 3.368 -0.012 0.021", "Ga -3.368 -0.012 0.021", "Ga -1.694 -2.911 0.021", "Ga 1.694 -2.911 0.021", "Ga 1.674 2.923 0.021", "Ga -1.674 2.923 0.021", "In -1.680 0.970 3.100", "In 1.680 0.970 3.100", "In 0.000 -1.940 3.100", "O -3.321 -1.917 0.000", "O 3.321 -1.917 0.000", "O 0.000 3.834 0.000", "O 3.315 -0.004 -1.952", "O 3.303 0.002 1.971", "O -3.315 -0.004 -1.952", "O -3.303 0.002 1.971", "O -1.661 -2.869 -1.952", "O -1.650 -2.862 1.971", "O 1.661 -2.869 -1.952", "O 1.650 -2.862 1.971", "O 1.654 2.873 -1.952", "O 1.653 2.860 1.971", "O -1.654 2.873 -1.952", "O -1.653 2.860 1.971"]}, "lattice_strain": {"method": "r²SCAN in VASP 6.6.1 (our patched build): the doped cell's stress, less the undoped cell's and corrected for the plane waves' cutoff and the forces left on its atoms, over the host's stiffness. This is the strain that would free the cell, to first order, averaged over the dopant's orientations. It includes the free carriers' own effect. The bands below are at the undoped lattice, and the gap's further change is the undoped host's under this strain, in r²SCAN.", "known_error": "Against measured lattices, for 17 dopants in Si, Ge, diamond, GaAs, GaSb and two oxides, the median error in the strain over the dopants' density was 0.25 Å³, or 9%, with every sign right, which passed our check. In those oxides, Nb's in SrTiO₃ was 1% too large, and Sn's in In₂O₃ 37% too small. It has no layered host.", "mean_linear_strain_percent": 0.201, "by_axis_percent": {"across c": 0.232, "along c": 0.138}, "linear_strain_over_the_dopants'_density_ang3": 4.1, "gap's_further_change_eV": -0.022}, "bands": {"method": "Each method is a self-consistent run in VASP 6.6.1 (our patched build) on the structure above, with a Gaussian smearing of 0.08 eV and no spin–orbit coupling. Our own script unfolds its orbitals by projecting them on the host's Bloch states. A doped cell's band edge is where most of the weight of the host's edge state has gone, so the dopant's own states may lie in the gap beyond it. Where the dopant splits degenerate states, an edge or valley is the mean of those that fold onto one k-point of the cell. Changes are from the same cell with no dopant, and an edge's own shift is against the mean potential at the cores of the host's atoms beyond the dopant's neighbours. A share on an atom is that of the weight within all the atoms' spheres. Carriers count as free where over half of their orbital (or 35%, if that gives a whole number of them) lies on the host's few states nearest the edge, or nearly all on its nearest dozen, and the edge itself holds some. Two filled orbitals that share one such state evenly count as one. The plane waves reach 430 eV, with the PAW files Ga_d_GW, In_d_GW, O_GW, Sn_d and Zn_GW. The undoped host's Fermi surface for that many carriers comes from fine k-meshes of its primitive cell, in the same method, at 0 K, and gives the rigid bands' values. The unfolded band's shift and slope at one pair of k-points then give the values with the dopant, and those with the same carriers in a uniform background in its place. Those points lie away from the array's Bragg planes, on HSE06's surface for the nearest of 0.5, 1, 2 or 3 carriers in the cell. An ordered array also slows an orbital just by mixing in the host's states that it folds nearby, as a random alloy wouldn't. So the slope is divided by that which the same mixture of up to 14 of the nearest would have in the rigid bands. The Fermi level and the edges keep the array's repulsion between those states, except among nearly level ones, whose mean is taken. The optical mass is ne²/ε₀ωp², with ωp unscreened, so a measured plasma edge lies lower by about √ε∞. It has no enhancement by phonons. None of these functionals has the carriers' dynamical screening, which narrows a real doped crystal's gap, and only the hybrid has part of their exchange. The absorption edge is the lowest vertical transition that the carriers don't block, whether or not it's allowed, with no excitons or band tails. The band that holds no carriers is taken to shift as its edge does. The array folds host states near the conduction edge onto each other, and the dopant's self-consistent potential mixes them. The scattering potential is the root-mean-square matrix element between those that first become nearly level, about 0.80 eV from the edge and 0.50 Å⁻¹ apart, times the cell's volume. Where a second band is nearly level at the same wavevector, the mean includes the element with it too, which may be zero by symmetry. In the Born approximation the rate of scattering between them goes as its square. It isn't a mobility, and says nothing of scattering between other states. It's left out where the dopant mixes them strongly with further levels.", "known_error": "The masses missed our check against measured plasma energies: for 10 pairs of host and dopant, HSE06's median error was 32%, and the meta-GGAs' 19 to 34%. In HSE06, Mo in In₂O₃ got no mass, and counts as a miss. P in Ge was within 1%, Sn in In₂O₃ about 10% too light, C in GaAs 45% too heavy, and Nb in SrTiO₃ 65% too light. Two labs' masses for Al in ZnO themselves differ by a factor of 1.8. The rise of the absorption edge, or of the Fermi level over the valence edge, missed our check: for 10 donors in oxides and GaN, HSE06's was always above the measured one, by a median of 0.24 eV, or 82%, and the meta-GGAs' by 0.23 to 0.29 eV. It had the right order in 39 of the 41 pairs of one lab's samples that differ by over 0.05 eV. The gap's narrowing by carriers missed our check: for Si in β-Ga₂O₃ and Zn in GaAs, HSE06 gave only about 12% of that inferred from measurements, and the meta-GGAs about 5%. In our tests on F in ZnO and Al in Si, a cutoff of 620 eV with finer grids moved the meta-GGAs' change of gap, Fermi level and mass by at most 1%. For Al in 54 atoms of Si, a finer k-mesh moved HSE06's by 3%, 1% and under 1%. The array's shape matters. For 147 dopants in two shapes of cell, scaled to one concentration, r²SCAN's change of gap differed by a median of 0.012 eV (28% of it), and for one in ten by over 0.04 eV, or more than its own size. Between two shapes of cell, for 120 donors and acceptors in r²SCAN, the dopant's effect on the Fermi level differed by a median of 0.006 eV (2% of its depth), and for one in ten by over 0.04 eV (9%). Its effect on the mass differed by under 4% of the mass for nine in ten.", "r²SCAN, a meta-GGA": {"k_mesh": "3×3×3, through Γ", "spin": "It was run without spin.", "outcome": "Each dopant gives 1 free electron to the host's conduction band, or 4.9×10²⁰ cm⁻³.", "undoped_gap_eV": 1.749, "gap_change_eV": -0.069, "conduction_edge": {"shift_eV": -0.08, "weight_kept_percent": 98, "on_the_dopant_percent": 2.3}, "valence_edge": {"shift_eV": -0.012, "weight_kept_percent": 97, "on_the_dopant_percent": 0.0}, "free_electrons": {"with_the_dopant": {"fermi_level_above_the_conduction_edge_eV": 0.776, "fermi_level_above_the_valence_edge_eV": 2.456, "absorption_edge's_rise_eV": 0.709, "optical_mass_in_electron_masses": 0.355, "unscreened_plasma_energy_eV": 1.38}, "undoped_in_a_uniform_background": {"gap_change_eV": -0.001, "fermi_level_above_the_conduction_edge_eV": 0.789, "absorption_edge's_rise_eV": 0.791, "optical_mass_in_electron_masses": 0.353, "unscreened_plasma_energy_eV": 1.38}, "undoped_with_rigid_bands": {"fermi_level_above_the_conduction_edge_eV": 0.788, "absorption_edge's_rise_eV": 0.79, "optical_mass_in_electron_masses": 0.354, "optical_mass_by_axis": {"across c": 0.354, "along c": 0.354}, "unscreened_plasma_energy_eV": 1.38, "states_at_the_fermi_level_per_eV_cm3": 1.1e+21}}, "band_at_the_fermi_surface": {"slope_over_the_undoped_band's": 1.0, "with_only_the_seven_nearest_put_down_to_the_array": 0.99, "with_the_array's_own_slowing": 0.96, "weight_kept_percent": 95, "on_the_dopant_percent": 3.1, "mostly_in_its_shell": "s", "on_the_replaced_atom_when_undoped_percent": 0.6}, "scattering_potential_for_electrons_eV_ang3": 170.0}, "TASK, a meta-GGA made for band gaps": {"k_mesh": "3×3×3, through Γ", "spin": "It was run without spin.", "outcome": "Each dopant gives 1 free electron to the host's conduction band, or 4.9×10²⁰ cm⁻³.", "undoped_gap_eV": 2.669, "gap_change_eV": -0.103, "conduction_edge": {"shift_eV": -0.121, "weight_kept_percent": 97, "on_the_dopant_percent": 3.3}, "valence_edge": {"shift_eV": -0.018, "weight_kept_percent": 98, "on_the_dopant_percent": 0.0}, "free_electrons": {"with_the_dopant": {"fermi_level_above_the_conduction_edge_eV": 0.688, "fermi_level_above_the_valence_edge_eV": 3.254, "absorption_edge's_rise_eV": 0.587, "optical_mass_in_electron_masses": 0.372, "unscreened_plasma_energy_eV": 1.35}, "undoped_in_a_uniform_background": {"gap_change_eV": -0.011, "fermi_level_above_the_conduction_edge_eV": 0.718, "absorption_edge's_rise_eV": 0.709, "optical_mass_in_electron_masses": 0.367, "unscreened_plasma_energy_eV": 1.36}, "undoped_with_rigid_bands": {"fermi_level_above_the_conduction_edge_eV": 0.714, "absorption_edge's_rise_eV": 0.716, "optical_mass_in_electron_masses": 0.369, "optical_mass_by_axis": {"across c": 0.366, "along c": 0.375}, "unscreened_plasma_energy_eV": 1.35, "states_at_the_fermi_level_per_eV_cm3": 1.2e+21}}, "band_at_the_fermi_surface": {"slope_over_the_undoped_band's": 0.99, "with_only_the_seven_nearest_put_down_to_the_array": 0.98, "with_the_array's_own_slowing": 0.92, "weight_kept_percent": 90, "on_the_dopant_percent": 5.3, "mostly_in_its_shell": "s", "on_the_replaced_atom_when_undoped_percent": 0.8}, "scattering_potential_for_electrons_eV_ang3": 230.0}, "LAK, a meta-GGA made for gaps and bonding": {"k_mesh": "3×3×3, through Γ", "spin": "It was run without spin.", "outcome": "Each dopant gives 1 free electron to the host's conduction band, or 4.9×10²⁰ cm⁻³.", "undoped_gap_eV": 1.98, "gap_change_eV": -0.062, "conduction_edge": {"shift_eV": -0.074, "weight_kept_percent": 98, "on_the_dopant_percent": 2.5}, "valence_edge": {"shift_eV": -0.012, "weight_kept_percent": 98, "on_the_dopant_percent": 0.0}, "free_electrons": {"with_the_dopant": {"fermi_level_above_the_conduction_edge_eV": 0.749, "fermi_level_above_the_valence_edge_eV": 2.667, "absorption_edge's_rise_eV": 0.689, "optical_mass_in_electron_masses": 0.359, "unscreened_plasma_energy_eV": 1.37}, "undoped_in_a_uniform_background": {"gap_change_eV": 0.006, "fermi_level_above_the_conduction_edge_eV": 0.763, "absorption_edge's_rise_eV": 0.771, "optical_mass_in_electron_masses": 0.358, "unscreened_plasma_energy_eV": 1.37}, "undoped_with_rigid_bands": {"fermi_level_above_the_conduction_edge_eV": 0.762, "absorption_edge's_rise_eV": 0.764, "optical_mass_in_electron_masses": 0.359, "optical_mass_by_axis": {"across c": 0.357, "along c": 0.361}, "unscreened_plasma_energy_eV": 1.37, "states_at_the_fermi_level_per_eV_cm3": 1.2e+21}}, "band_at_the_fermi_surface": {"slope_over_the_undoped_band's": 1.0, "with_only_the_seven_nearest_put_down_to_the_array": 0.99, "with_the_array's_own_slowing": 0.96, "weight_kept_percent": 95, "on_the_dopant_percent": 3.4, "mostly_in_its_shell": "s", "on_the_replaced_atom_when_undoped_percent": 0.7}, "scattering_potential_for_electrons_eV_ang3": 170.0}, "no_result": {"HSE06": "It wasn't run in this cell."}, "agreement": "The methods agree on the number of free carriers. At the undoped lattice the gap narrows in r²SCAN, TASK and LAK. Against the rigid bands', the optical mass changes by no more than 8% in r²SCAN, TASK and LAK."}, "run_times": ["PBEsol relaxation of a doped cell in VASP, 6 runs (63 atoms): 180 to 558 s each on 8 vCPUs (AMD EPYC).", "r²SCAN relaxation of a doped cell in VASP, 4 runs (63 to 175 atoms): 1,730 to 19,634 s each on 32 vCPUs (AMD EPYC, Intel Xeon).", "r²SCAN bands of the doped cell in VASP (175 atoms): 6,265 s on 32 vCPUs (AMD EPYC).", "r²SCAN bands of the undoped cell in VASP (175 atoms): 2,347 s on 32 vCPUs (AMD EPYC).", "r²SCAN bands of the undoped cell with carriers in a uniform background in VASP (175 atoms): 4,016 s on 32 vCPUs (Intel Xeon).", "TASK bands of the doped cell in VASP (175 atoms): 11,995 s on 32 vCPUs (AMD EPYC).", "TASK bands of the undoped cell in VASP (175 atoms): 14,621 s on 32 vCPUs (AMD EPYC).", "TASK bands of the undoped cell with carriers in a uniform background in VASP (175 atoms): 7,512 s on 32 vCPUs (AMD EPYC).", "LAK bands of the doped cell in VASP (175 atoms): 3,935 s on 32 vCPUs (AMD EPYC).", "LAK bands of the undoped cell in VASP (175 atoms): 4,769 s on 32 vCPUs (AMD EPYC).", "LAK bands of the undoped cell with carriers in a uniform background in VASP (175 atoms): 3,983 s on 32 vCPUs (AMD EPYC).", "r²SCAN stress of the doped cell in VASP (175 atoms): 11,041 s on 32 vCPUs (AMD EPYC).", "r²SCAN stress of the undoped cell in VASP (175 atoms): 6,287 s on 32 vCPUs (AMD EPYC)."]}